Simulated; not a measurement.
{"formula": "Li2BaGeSe3S", "space_group": "Cm", "property": "electric field gradients and quadrupole couplings", "method": {"name": "r²SCAN+rVV10", "program": "dft", "known_error": "In our tests on 74 crystals, 83 quadrupole couplings of various elements lay typically 10% from the measured ones, and within 25% four times in five, though small ones can be far off."}, "notes": ["The gradients are for atoms at rest. Vzz is the tensor's principal value of largest size. A coupling is the size of eQVzz/h, for the isotope's tabulated quadrupole moment Q (Stone, IAEA, INDC(NDS)-0833, 2021). A site's number counts its element's sites in the structure's order.", "The remaining notes are on the crystal's structure and ground state.", "The gap in r²SCAN+rVV10 is typically 20 to 30% too narrow, by our tests."], "structure": {"cell": {"a": 8.273, "b": 9.832, "c": 6.332, "beta": 130.17}, "sites": [["Li", "4b", 0, 0.2415, 0], ["Ba", "2a", 0.4876, 0, 0.4935], ["Ge", "2a", 0.9943, 0, 0.5149], ["Se", "2a", 0.6359, 0, 0.1134], ["Se", "4b", 0.1551, 0.1955, 0.5073], ["S", "2a", 0.0215, 0, 0.8876]], "relaxed_in": "r²SCAN+rVV10", "starting_structure": "a calculated one from the Open Quantum Materials Database"}, "values": {"sites": {"Li": {"Vzz_1e21_V_per_m2": 0.166, "asymmetry": 0.13, "Vzz_axis": "along a", "isotope": "7Li", "quadrupole_coupling_size_MHz": 0.161, "highest_NQR_line_MHz": 0.081}, "Ba": {"Vzz_1e21_V_per_m2": -2.32, "asymmetry": 0.34, "isotope": "137Ba", "quadrupole_coupling_size_MHz": 13.3, "highest_NQR_line_MHz": 6.75}, "Ge": {"Vzz_1e21_V_per_m2": -1.13, "asymmetry": 0.12, "isotope": "73Ge", "quadrupole_coupling_size_MHz": 5.36, "highest_NQR_line_MHz": 0.892}, "Se1": {"Vzz_1e21_V_per_m2": 32.7, "asymmetry": 0.09}, "Se2": {"Vzz_1e21_V_per_m2": 32.4, "asymmetry": 0.04}, "S": {"Vzz_1e21_V_per_m2": 14.2, "asymmetry": 0.04, "isotope": "33S", "quadrupole_coupling_size_MHz": 23.8, "highest_NQR_line_MHz": 11.9}}}, "ground_state": {"method": "r²SCAN+rVV10", "program": "dft", "energy_above_hull_meV_per_atom": 4, "magnetic_order": "none"}, "notes_on_the_results": {"notes": ["Among the atoms of Li, Vzz lies along 2 different directions."]}, "run_times": {"this_property": ["r²SCAN+rVV10 single point with electric field gradients (8 atoms, 192 k-points): 36 s on 4 vCPUs (Intel Xeon)."]}}